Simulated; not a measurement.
{"formula": "Mg2Ni5AlB2", "space_group": "P4/mbm", "property": "plasma frequency and Fermi velocity", "method": {"name": "r²SCAN", "program": "The DFT code and BoltzTraP2 26.3.1", "known_error": "In our tests on 28 metals, its plasma frequencies missed the measured ones by 13% in the median and were mostly too high, most of all in the magnets Fe and FeSn, at 1.7 and 2.6 times the measured."}, "notes": ["BoltzTraP2 interpolated the bands from 651 irreducible k-points. The sums over the Fermi surface are at 300 K, without spin–orbit coupling. The plasma frequency is Drude's, unscreened. All electrons are taken to have one mean free path λ, which isn't calculated. Correlations that make electrons heavier are left out.", "These are the figures of the magnetic order that is given, and can change much with that order."], "caution": "The crystal's structure or ground state is in some doubt; see the notes after the results.", "structure": {"cell": {"a": 8.669, "c": 2.905}, "sites": [["Mg", "4g", 0.1772, 0.6772, 0], ["Ni", "2c", 0, 0.5, 0.5], ["Ni", "8j", 0.0688, 0.2236, 0.5], ["Al", "2a", 0, 0, 0], ["B", "4g", 0.3795, 0.8795, 0]], "relaxed_in": "r²SCAN", "starting_structure": "a calculated one from the Alexandria database"}, "values": {"plasma_frequency_eV": 4.24, "rms_fermi_velocity_1e5_m_per_s": 3.85, "resistivity_times_mean_free_path_1e-16_ohm_m2": 12.0, "lowest_plasma_frequency_eV": 3.05, "highest_plasma_frequency_eV": 5.95, "resistivity_times_mean_free_path_along_best_axis_1e-16_ohm_m2": 6.92, "resistivity_times_mean_free_path_along_worst_axis_1e-16_ohm_m2": 19.0, "spin_polarisation_of_current_percent": 2}, "ground_state": {"method": "r²SCAN", "program": "dft", "energy_above_hull_meV_per_atom": 9, "magnetic_order": "ferromagnetic", "kind_of_order_is_decided_in_this_method": false}, "notes_on_the_results": {"notes": ["The plasma frequency is 3.05 eV in the ab plane and 5.95 along c, with a root mean square of 4.24.", "The resistivity times λ is 19.0 × 10⁻¹⁶ Ω m² in the ab plane and 6.92 along c, with a harmonic mean of 12.0.", "The mean plasma frequency is 3.03 eV for the majority spin and 2.97 eV for the minority spin, which add in squares. In these sums the two spins have 0.27 and 0.24 states per eV and atom, with root-mean-square velocities of 3.80 and 3.91 × 10⁵ m/s. With one relaxation time, the current's spin polarisation is 2%, in favour of the majority spin.", "The remaining notes are on the crystal's structure and ground state.", "The magnetic order is undecided, since the lowest states are too close to rank with confidence. DFT often gives a metal weak moments that the real one lacks, so this one's may not be real."]}, "run_times": {"this_property": ["r²SCAN single point with band energies, 8 runs (20 atoms, 384 k-points, spin-polarised): from 23 s (bands at 50 k-points) to 86 s (bands at 320 k-points) on 16 vCPUs, summing to 7.2 min.", "BoltzTraP2, band interpolation and Boltzmann transport, 4 runs (20 atoms): from 6 s (20 bands, 50 irreducible k-points) to 10 s (21 bands, 651 irreducible k-points) on 4 vCPUs (Intel Xeon), summing to 29 s.", "Together these used 2.0 vCPU-hours."]}}